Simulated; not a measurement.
{"property": "binding energies and charge levels of a defect pair", "host": "4H-SiC", "formula": "SiC", "space_group": "P6_3mc", "defect": "C on a site of Si next to F on a site of C", "symbol": "C_Si–F_C", "method": "The defects' values and the gaps are calculated by DFT, and not measured. The main ones are the hybrid HSE06's, with r²SCAN's beside them where those were obtained. The program is the DFT code, a plane-wave PAW code, at 420 eV, with one mean-value k-point in each supercell. In every functional the cell is held at r²SCAN's lattice, and the host's sites and the distances between them are r²SCAN's. At each charge r²SCAN relaxed many starts in the small cell (sites, bonds made or broken, spins and random moves), and the best of those in the main cell. HSE06 then relaxed the best few at the charges that might be stable, with further starts where a carrier might settle on one atom. In the main cell the lowest states' energies add r²SCAN's change from that k-point to a 2×2×2 mesh. Charged cells have Kumagai and Oba's correction (Phys. Rev. B 89, 195205), by our own code, with the static permittivity. Band edges are the perfect crystal's in the same functional, a hybrid's from a coarse mesh plus r²SCAN's change to a fine one, and they aren't shifted to the measured gap. As a check of the size, r²SCAN's lowest structures were relaxed again in the large cell. There is no spin–orbit coupling, dispersion term or vibrational energy. Each run's spin is collinear and fixed. Open shells with no net spin were tried only on dangling bonds in a covalent crystal, or where some moments had turned over by themselves. Holes on separate anions were mostly tried only with parallel spins, so their net spin is undecided.", "known_error": "Against 60 measured levels of pairs, most of them in Si and none a deep one in an oxide, this method's HSE06 missed by 0.09 eV on average and by at most 0.42, so close levels or spins may be in the wrong order, and 14 of the 60 came out metastable or at or beyond a band's edge. Against 18 measured binding energies HSE06 missed by 0.21 eV on average and by at most 0.74, nearly always binding too strongly. Other functionals' values weren't checked against measurements. Levels in wide-gap oxides and nitrides are probably less sure, since they move with the share of exact exchange. The large cell moved about 95% of r²SCAN's levels and bindings by 0.09 eV or less, though it tends to move a layered host's further. Searching 61 defects again, with three times the random moves, found a lower state in HSE06 for 5 of them, by 0.2 to 0.5 eV, and at 7 of 183 stable charges.", "definitions": "The two parts are nearest neighbours of their kinds of site, and an interstitial lies beside its partner or on an atom beside it. A binding energy is the separate parts' energy less the pair's, so it's positive where they attract. At a fixed charge the parts share it in the cheapest way that their counted states allow, which may leave a hole (h⁺) or an electron (e⁻) to the crystal. At a given Fermi level each has its own stable charge, and electrons come and go at that level. A neutral defect is the lowest of its neutral state and its charged ones with their carriers given to the crystal, at the band's edge or self-trapped. Each charge has the lowest sites, shape and spin that were found for it, so a level may join states on unlike sites. Levels are thermodynamic. Stable charges, structures and unlabelled values are HSE06's. A level at or just beyond an edge is of a localised state, and may lie inside the real gap, above all where HSE06's is too narrow. Another functional's values are for the same charges, from its own valence band, and may lie outside its own gap. They're left out where no such state was obtained in it, or its lowest isn't counted. A state isn't counted if a carrier has over 30% of its weight spread on the far half of the atoms, so shallow, hydrogen-like levels are missing, and such a donor or acceptor shows as charged across the gap. Nor is one in which the host breaks down at an extreme charge, by joining its anions with more holes than the parts bring or by further atoms leaving their sites, though most that have a milder charge's shape do count, as do most pairs with v_O at +2. Such states weren't searched in full. A state's energy is its cell's less the perfect cell's, with its electrons exchanged at the valence band's top and no reservoir for its atoms. Its nearest atoms are in Å from its middle. An atom's moment is the spin in its share of the cell, which can be a neighbour's dangling bond's. A small v is a vacancy.", "notes_with_values_in_HSE06_unless_they_name_another_method": [], "band_gap_eV": {"HSE06": 3.14, "r2SCAN": 2.6}, "binding_energies": {"at_fixed_charge": [{"reaction": "C_Si(0) + F_C(+3) → C_Si–F_C(+3)", "binding_eV": {"HSE06": 1.77, "r2SCAN": 1.86, "r2SCAN_in_the_large_cell": 1.87}}, {"reaction": "C_Si(0) + F_C(+2) → C_Si–F_C(+2)", "binding_eV": {"HSE06": 2.09, "r2SCAN": 2.12, "r2SCAN_in_the_large_cell": 2.08}}, {"reaction": "C_Si(0) + F_C(+1) → C_Si–F_C(+1)", "binding_eV": {"HSE06": 1.33, "r2SCAN": 1.48, "r2SCAN_in_the_large_cell": 1.45}}, {"reaction": "C_Si(0) + F_C(0) → C_Si–F_C(0)", "binding_eV": {"HSE06": 2.22, "r2SCAN": 2.27, "r2SCAN_in_the_large_cell": 2.23}}, {"reaction": "C_Si(0) + F_C(-1) → C_Si–F_C(-1)", "binding_eV": {"HSE06": 2.37, "r2SCAN": 2.36, "r2SCAN_in_the_large_cell": 2.32}}, {"reaction": "C_Si(0) + F_C(-1) + 2 e⁻ → C_Si–F_C(-3)", "binding_eV": {"HSE06": 2.39}}], "by_fermi_level_in_HSE06": [{"fermi_level": "the valence band's top", "reaction": "C_Si(0) + F_C(+3) → C_Si–F_C(+3)", "binding_eV": {"HSE06": 1.77}}, {"fermi_level": "mid-gap", "reaction": "C_Si(0) + F_C(+1) → C_Si–F_C(+2) + e⁻", "binding_eV": {"HSE06": 1.53}}, {"fermi_level": "the conduction band's bottom", "reaction": "C_Si(0) + F_C(-1) + 2 e⁻ → C_Si–F_C(-3)", "binding_eV": {"HSE06": 2.39}}], "between_neutral_defects_in_HSE06": {"binding_eV": {"HSE06": 2.22}, "with_their_carriers_in_the_crystal": []}, "further_apart_in_r2SCAN": {"charge": 3, "about": "Some pairings beyond nearest neighbours, on the nearest pair's kinds of site, each relaxed once at its spin, with no search. A negative energy means that it's bound more strongly.", "pairings": [{"sites_apart_Å": 3.61, "energy_above_the_nearest_pair_eV": {"r2SCAN": 1.82}}]}}, "stable_charges_in_HSE06": [3, 2, 1, 0, -1, -3], "charge_transition_levels": [{"transition": "(+3/+2)", "above_valence_band_eV": {"HSE06": 0.89, "r2SCAN": 0.49, "r2SCAN_in_the_large_cell": 0.55}, "below_conduction_band_in_HSE06_eV": 2.25}, {"transition": "(+2/+1)", "above_valence_band_eV": {"HSE06": 1.77, "r2SCAN": 1.31, "r2SCAN_in_the_large_cell": 1.3}, "below_conduction_band_in_HSE06_eV": 1.37}, {"transition": "(+1/0)", "above_valence_band_eV": {"HSE06": 1.97, "r2SCAN": 1.61, "r2SCAN_in_the_large_cell": 1.61}, "below_conduction_band_in_HSE06_eV": 1.17}, {"transition": "(0/-1)", "above_valence_band_eV": {"HSE06": 2.87, "r2SCAN": 2.51, "r2SCAN_in_the_large_cell": 2.46}, "below_conduction_band_in_HSE06_eV": 0.27}, {"transition": "(-1/-3)", "above_valence_band_eV": {"HSE06": 3.13, "r2SCAN": 2.58, "r2SCAN_in_the_large_cell": 2.59}, "below_conduction_band_in_HSE06_eV": 0.01}], "levels_of_metastable_charges_between": [{"transition": "(-2/-3)", "above_valence_band_eV": {"HSE06": 3.08, "r2SCAN": 2.73}, "below_conduction_band_in_HSE06_eV": 0.06}], "parts_alone": {"C_Si": {"stable_charges_in_HSE06": [0], "charge_transition_levels": []}, "F_C": {"stable_charges_in_HSE06": [3, 1, 0, -1], "charge_transition_levels": [{"transition": "(+3/+1)", "above_valence_band_eV": {"HSE06": 1.11, "r2SCAN": 0.71, "r2SCAN_in_the_large_cell": 0.71}, "below_conduction_band_in_HSE06_eV": 2.03}, {"transition": "(+1/0)", "above_valence_band_eV": {"HSE06": 2.86, "r2SCAN": 2.4, "r2SCAN_in_the_large_cell": 2.4}, "below_conduction_band_in_HSE06_eV": 0.28}, {"transition": "(0/-1)", "above_valence_band_eV": {"HSE06": 3.02, "r2SCAN": 2.59, "r2SCAN_in_the_large_cell": 2.54}, "below_conduction_band_in_HSE06_eV": 0.12}], "levels_of_metastable_charges_between": [{"transition": "(+3/+2)", "above_valence_band_eV": {"HSE06": 1.21, "r2SCAN": 0.76, "r2SCAN_in_the_large_cell": 0.75}, "below_conduction_band_in_HSE06_eV": 1.93}, {"transition": "(+2/+1)", "above_valence_band_eV": {"HSE06": 1.01, "r2SCAN": 0.67, "r2SCAN_in_the_large_cell": 0.67}, "below_conduction_band_in_HSE06_eV": 2.13}]}}, "states": [{"method": "HSE06, with r²SCAN's change to the finer mesh in its energy", "charge": 3, "stable_for_fermi_levels_eV": [0.0, 0.89], "net_spin_μB": 0, "structure": "One C lies 0.51 Å from a 4-fold site of Si, with 3 C at 1.51 to 1.52 Å. One F lies 0.33 Å from a 4-fold site of C, with 3 Si at 1.92 to 2.31 Å. Those two atoms are 2.69 Å apart.", "energy_eV": {"HSE06": -169.529}, "of_which_Kumagai_Oba_correction_eV": 1.244, "nearest_atoms": ["C -1.12 -0.65 0.37", "F 1.12 0.65 -0.37", "C -0.76 -1.95 -0.31", "C -2.07 0.31 -0.31", "C -0.76 -0.45 1.84", "Si 0.88 2.45 0.26", "Si 2.57 -0.47 0.26", "Si 0.86 0.49 -2.66"], "next_state_found": {"method": "HSE06, with r²SCAN's change to the finer mesh in its energy", "higher_by_eV": {"HSE06": 0.05}, "net_spin_μB": 0, "structure": "One C lies 0.51 Å from a 4-fold site of Si, with 3 C at 1.51 to 1.53 Å. One F lies 0.36 Å from a 4-fold site of C, with 2 Si at 1.89 to 1.90 Å. Those two atoms are 2.69 Å apart."}}, {"method": "HSE06, with r²SCAN's change to the finer mesh in its energy", "charge": 2, "stable_for_fermi_levels_eV": [0.89, 1.77], "net_spin_μB": 1, "structure": "One C lies 0.50 Å from a 4-fold site of Si, with 3 C at 1.56 to 1.57 Å. One F lies 0.38 Å from a 4-fold site of C, with 2 Si at 1.89 Å. Those two atoms are 2.70 Å apart. Its largest moments, in μB, are 0.55 on C.", "energy_eV": {"HSE06": -168.637}, "of_which_Kumagai_Oba_correction_eV": 0.494, "nearest_atoms": ["C 0.00 -1.31 0.34", "F 0.00 1.31 -0.34", "C 1.35 -1.69 -0.35", "C -1.35 -1.69 -0.35", "C 0.00 -0.94 1.86", "Si -1.68 1.96 0.24", "Si 1.68 1.96 0.24", "Si 0.00 0.96 -2.79"], "next_state_found": {"method": "HSE06, with r²SCAN's change to the finer mesh in its energy", "higher_by_eV": {"HSE06": 0.07}, "net_spin_μB": 1, "structure": "One C lies 0.50 Å from a 4-fold site of Si, with 3 C at 1.56 to 1.57 Å. One F lies 0.37 Å from a 4-fold site of C, with 3 Si at 1.89 to 2.31 Å. Those two atoms are 2.71 Å apart. Its largest moments, in μB, are 0.55 on C."}}, {"method": "HSE06, with r²SCAN's change to the finer mesh in its energy", "charge": 1, "stable_for_fermi_levels_eV": [1.77, 1.97], "net_spin_μB": 0, "structure": "One F lies 0.55 Å from a 4-fold site of C, with 2 Si at 1.82 Å. One C lies 0.48 Å from a 4-fold site of Si, with 3 C at 1.56 to 1.57 Å. Those two atoms are 2.66 Å apart. Its largest moments, in μB, are 0.51 on C and -0.37 on Si. With opposed moments it may be a broken-symmetry stand-in, in which case the true spin state and the gaps to other spins may differ.", "energy_eV": {"HSE06": -166.863}, "of_which_Kumagai_Oba_correction_eV": 0.097, "nearest_atoms": ["F -0.21 1.19 -0.56", "C 0.21 -1.19 0.56", "C 1.56 -1.59 -0.13", "C 0.21 -0.84 2.08", "C -1.15 -1.58 -0.13", "Si 0.15 1.07 -2.34", "Si -1.51 2.03 0.40", "Si 1.95 2.05 0.48"], "next_state_found": {"method": "HSE06, with r²SCAN's change to the finer mesh in its energy", "higher_by_eV": {"HSE06": 0.18}, "net_spin_μB": 2, "structure": "One F lies 0.56 Å from a 4-fold site of C, with 2 Si at 1.81 to 1.83 Å. One C lies 0.52 Å from a 4-fold site of Si, with 3 C at 1.56 to 1.57 Å. Those two atoms are 2.67 Å apart. Its largest moments, in μB, are 0.60 on C, 0.46 on Si and 0.12 on F."}}, {"method": "HSE06, with r²SCAN's change to the finer mesh in its energy", "charge": 0, "stable_for_fermi_levels_eV": [1.97, 2.87], "net_spin_μB": 1, "structure": "One F lies 0.77 Å from a 4-fold site of C, with 1 Si at 1.61 Å. One C lies 0.58 Å from a 4-fold site of Si, with 3 C at 1.56 to 1.57 Å. Those two atoms are 2.40 Å apart. Its largest moments, in μB, are 0.59 on C.", "energy_eV": {"HSE06": -164.898}, "of_which_Kumagai_Oba_correction_eV": 0, "nearest_atoms": ["F 0.00 0.95 -0.73", "C 0.00 -0.95 0.73", "C 1.35 -1.28 0.01", "C -1.35 -1.29 0.01", "C 0.00 -0.51 2.24", "Si 0.00 1.32 -2.30", "Si -1.37 2.37 0.64", "Si 1.38 2.38 0.64", "C -1.56 0.45 -2.69", "C 1.57 0.46 -2.69", "Si 1.52 -3.09 0.56", "Si -1.52 -3.10 0.56"], "next_state_found": {"method": "HSE06, with r²SCAN's change to the finer mesh in its energy", "higher_by_eV": {"HSE06": 0.15}, "net_spin_μB": 1, "structure": "One F lies 0.73 Å from a 4-fold site of C, with 1 Si at 1.61 Å. One C lies 0.58 Å from a 4-fold site of Si, with 3 C at 1.56 to 1.58 Å. Those two atoms are 2.42 Å apart. Its largest moments, in μB, are 0.57 on C."}}, {"method": "HSE06, with r²SCAN's change to the finer mesh in its energy", "charge": -1, "stable_for_fermi_levels_eV": [2.87, 3.13], "net_spin_μB": 0, "structure": "One F lies 0.74 Å from a 4-fold site of C, with 1 Si at 1.61 Å. One C lies 0.79 Å from a 4-fold site of Si, with 3 C at 1.60 to 1.61 Å. Those two atoms are 2.57 Å apart.", "energy_eV": {"HSE06": -162.024}, "of_which_Kumagai_Oba_correction_eV": 0.221, "nearest_atoms": ["F 0.31 -0.17 1.24", "C -0.31 0.17 -1.24", "C -0.33 1.76 -1.09", "C -1.70 -0.61 -1.09", "Si 1.47 -0.86 2.11", "C 1.08 -0.64 -1.11", "Si -0.52 1.86 2.16", "Si -1.89 -0.50 2.16", "Si -1.79 -0.68 -2.96", "Si -0.32 1.87 -2.96", "Si 1.17 -0.69 -2.97", "C 2.86 0.15 1.46", "C 1.28 -2.55 1.45"], "next_state_found": {"method": "HSE06, with r²SCAN's change to the finer mesh in its energy", "higher_by_eV": {"HSE06": 0.1}, "net_spin_μB": 0, "structure": "One C lies 0.82 Å from a 4-fold site of Si, with 3 C at 1.60 to 1.62 Å. One F lies 0.83 Å from a 4-fold site of C, with 1 Si at 1.61 Å. Those two atoms are 2.52 Å apart."}}, {"method": "HSE06, with r²SCAN's change to the finer mesh in its energy", "charge": -2, "stable_for_fermi_levels_eV": null, "net_spin_μB": 1, "structure": "One F lies 0.77 Å from a 4-fold site of Si, with 1 C at 1.40 Å. Its largest moments, in μB, are 0.68 on C.", "energy_eV": {"HSE06": -158.842}, "of_which_Kumagai_Oba_correction_eV": 0.807}, {"method": "HSE06, with r²SCAN's change to the finer mesh in its energy", "charge": -3, "stable_for_fermi_levels_eV": [3.13, 3.14], "net_spin_μB": 0, "structure": "One F lies 0.75 Å from a 4-fold site of Si, with 1 C at 1.39 Å.", "energy_eV": {"HSE06": -155.765}, "of_which_Kumagai_Oba_correction_eV": 1.72, "nearest_atoms": ["F 0.00 0.00 0.00", "C -0.04 1.32 -0.41", "C 1.70 -1.70 -0.39", "C -1.78 -1.69 -0.38", "C -0.04 -0.68 2.44", "Si -0.04 1.15 -2.27", "Si 1.53 2.04 0.31", "Si -1.61 2.03 0.32"]}, {"method": "HSE06, with r²SCAN's change to the finer mesh in its energy", "charge": -4, "stable_for_fermi_levels_eV": null, "net_spin_μB": 1, "structure": "One F lies between the sites, with 3 Si at 1.86 to 2.27 Å and 3 C at 2.27 to 2.40 Å. A 4-fold site of Si is empty, 1.44 Å from the F. Of the host's other atoms, these have drawn together: Si–C from 3.15 to 2.07 Å. Its largest moments, in μB, are 0.70 on C.", "energy_eV": {"HSE06": -151.888}, "of_which_Kumagai_Oba_correction_eV": 2.828}], "search": {"charges_tried": [-5, -4, -3, -2, -1, 0, 1, 2, 3, 4, 5], "r2SCAN_relaxations_in_the_small_cell": 653, "r2SCAN_relaxations_in_the_main_cell": 66, "HSE06_relaxations": 29}, "host_crystal": {"lattice": "relaxed in r²SCAN", "primitive_cell_Å": ["3.0775 0.0000 0.0000", "-1.5388 2.6652 0.0000", "0.0000 0.0000 10.0765"], "atoms_Å": ["Si 0.0000 0.0000 10.0762", "Si 0.0000 0.0000 5.0380", "Si 0.0000 1.7768 2.5194", "Si 1.5388 0.8884 7.5577", "C 0.0000 0.0000 1.8885", "C 0.0000 0.0000 6.9268", "C 0.0000 1.7768 4.4143", "C 1.5388 0.8884 9.4526"], "static_permittivity_in_r2SCAN_xx_yy_zz": [9.7, 9.7, 10.4], "supercells": {"small": {"atoms": 96, "nearest_image_Å": 10.7}, "main": {"atoms": 160, "nearest_image_Å": 12.3, "matrix": [[0, 4, 0], [2, -1, -1], [-5, -2, 0]], "k_point": [0.188, 0.145, 0.25]}, "large": {"atoms": 320, "nearest_image_Å": 15.9}}}, "run_times": ["search of many r²SCAN relaxations, four at a time, in the small cell, 15 runs (96 atoms): 350 to 1,313 s each on 16 vCPUs (AMD EPYC).", "r²SCAN relaxation, in the main cell, 68 runs: 28 to 151 s each on 8 vCPUs (AMD EPYC, Intel Xeon).", "HSE06 band edges, in the primitive cell (8 atoms): 8 s on 32 vCPUs (AMD EPYC).", "r²SCAN band edges, in the primitive cell, 2 runs (8 atoms): 6 to 10 s each on 32 vCPUs (AMD EPYC).", "HSE06 relaxation, in the main cell, 30 runs: 5 to 15 s each on one H100.", "r²SCAN single point, in the main cell on 2×2×2 k-points, 39 runs: 23 to 98 s each on 16 vCPUs (AMD EPYC, Intel Xeon).", "r²SCAN single point, in the main cell, 16 runs: 19 to 50 s each on 8 vCPUs (AMD EPYC).", "r²SCAN relaxation, in the large cell: 31 s on 32 vCPUs (AMD EPYC).", "r²SCAN relaxation, in the large cell, 6 runs: 5 to 7 s each on one H100."]}